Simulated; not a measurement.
{"formula": "HgSe", "space_group": "P4_2/mnm", "property": "Bader charges", "method": {"name": "r²SCAN+rVV10, with Bader's analysis of the density", "program": "our DFT code", "known_error": "In our tests on over 100 crystals, our DFT code's and VASP's mean charges of an element differed by 0.01 e in the median, and by about 0.3 e at most, in perchlorates, where our DFT code's match a calculation with all the electrons."}, "notes": ["A Bader charge is not an oxidation state: in a salt it's usually smaller, and in an alloy it also counts how the atoms share the space.", "Our own script averages the atoms' charges, and gives any maximum of the density on a bond between two like atoms of a non-metal or metalloid to those atoms.", "Electrons between the atoms, as in an electride, count as an atom's unless the density has a maximum there.", "The values leave out spin–orbit coupling."], "caution": "The crystal's structure or ground state is in some doubt; see the notes after the results.", "structure": {"cell": {"a": 7.472, "c": 4.374}, "sites": [["Hg", "4f", 0.1845, 0.1845, 0], ["Se", "4g", 0.1796, 0.8204, 0]], "relaxed_in": "r²SCAN+rVV10", "starting_structure": "a calculated one from the Alexandria database"}, "values": {"mean_charges_e": {"Hg": 0.44, "Se": -0.44}, "mean_basin_volumes_Å3": {"Hg": 28.5, "Se": 32.3}}, "ground_state": {"method": "r²SCAN+rVV10", "program": "our DFT code", "energy_above_hull_meV_per_atom": 71, "magnetic_order": "none"}, "notes_on_the_results": {"notes": ["The remaining notes are on the crystal's structure and ground state.", "The crystal lies 71 meV per atom above another structure of this formula, one from the Materials Project in space group P3_221.", "Another structure of this formula, a measured one (COD 9000047) in space group F-43m, lies 46 meV per atom below the crystal.", "The ground state's bands, in r²SCAN+rVV10, touch or overlap only slightly, and that functional can close a real gap."]}, "run_times": {"this_property": ["Our DFT code, r²SCAN+rVV10 single point with Bader charges (8 atoms, 160 k-points): 34 s on 4 vCPUs (Intel Xeon)."]}}